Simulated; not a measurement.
{"formula": "Zr2Rh2In", "space_group": "P4/mbm", "property": "plasma frequency and Fermi velocity", "method": {"name": "r²SCAN", "program": "The DFT code and BoltzTraP2 26.3.1", "known_error": "In our tests on 28 metals, its plasma frequencies missed the measured ones by 13% in the median and were mostly too high, most of all in the magnets Fe and FeSn, at 1.7 and 2.6 times the measured."}, "notes": ["BoltzTraP2 interpolated the bands from 285 irreducible k-points. The sums over the Fermi surface are at 300 K, without spin–orbit coupling. The plasma frequency is Drude's, unscreened. All electrons are taken to have one mean free path λ, which isn't calculated. Correlations that make electrons heavier are left out."], "values": {"plasma_frequency_eV": 3.96, "rms_fermi_velocity_1e5_m_per_s": 4.4, "resistivity_times_mean_free_path_1e-16_ohm_m2": 14.7, "lowest_plasma_frequency_eV": 3.82, "highest_plasma_frequency_eV": 4.22, "resistivity_times_mean_free_path_along_best_axis_1e-16_ohm_m2": 14.5, "resistivity_times_mean_free_path_along_worst_axis_1e-16_ohm_m2": 15.0}, "structure": {"cell": {"a": 7.533, "c": 3.29}, "sites": [["Zr", "4g", 0.1672, 0.6672, 0], ["Rh", "4h", 0.3681, 0.8681, 0.5], ["In", "2b", 0, 0, 0.5]], "relaxed_in": "r²SCAN", "starting_structure": "a calculated one from the Open Quantum Materials Database"}, "ground_state": {"method": "r²SCAN", "program": "dft", "energy_above_hull_meV_per_atom": 7, "magnetic_order": "none"}, "notes_on_the_results": {"notes": ["The plasma frequency is 3.82 eV in the ab plane and 4.22 along c, with a root mean square of 3.96. On their own k-mesh, these sums have 0.58 states per eV and atom at the Fermi level.", "The resistivity times λ is 14.5 × 10⁻¹⁶ Ω m² in the ab plane and 15.0 along c, with a harmonic mean of 14.7."]}, "run_times": {"this_property": ["r²SCAN single point with band energies (10 atoms, 252 k-points, bands at 54 k-points): 15 s on 4 vCPUs (AMD EPYC).", "r²SCAN single point with band energies, 4 runs (10 atoms, 252 k-points): from 10 s (bands at 126 k-points) to 14 s (bands at 320 k-points) on 16 vCPUs (AMD EPYC), summing to 48 s.", "BoltzTraP2, band interpolation and Boltzmann transport, 3 runs (10 atoms, 9 bands): from 4 s (54 irreducible k-points) to 5 s (285 irreducible k-points) on 4 vCPUs (AMD EPYC), summing to 14 s.", "Together these used 15 vCPU-minutes."]}}